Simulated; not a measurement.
{"molecule": "SiFBrI", "what": "The cross section and rate for the ionisation of bromofluoroiodosilyl radical by electrons, with its polarisability, in the gas", "formula": "BrFISi", "about": "Each species is calculated as one molecule in vacuum, in its lowest form found. Molecules are chosen to fill series, and some have never been made.", "series": ["The ions of SiBrIX, in the gas", "The ions of SiFIX, in the gas", "The ions of SiFBrX, in the gas", "The ions of SiFₙBrI, in the gas", "The ions of SiFBrₙI, in the gas", "The ions of SiFBrIₙ, in the gas"], "method": {"structure": "The lowest form found of the neutral, a doublet, from starts that the learned potential OrbMol-v2 proposed. It was relaxed in ωB97X-D3(BJ), in PySCF.", "cross_section": "The binary-encounter-Bethe (BEB) model of Kim and Rudd (Phys. Rev. A 50, 3954), a formula with no fitted constant, on the binding and kinetic energies of Hartree–Fock orbitals from PySCF 2.15.1. Those are in def2-TZVP. The level with the largest share (88%) of the orbital that ωB97X-D3(BJ)'s ion lacks is moved to ωB97M-V's vertical ionisation energy, as is any that lies above that, and the others keep Hartree–Fock's energies, which are often too deep. The rates depend strongly on those levels, so they're rougher than the peak. It's the total over all the ions that a collision gives, but leaves out excitation followed by autoionisation. Orbitals of like energies are listed together. Atoms beyond Ne have that basis uncontracted, and SBKJC core potentials, after Huo and Kim (Chem. Phys. Lett. 319, 576). Ionisation from those cores is left out.", "on_G₀W₀'s_levels": "The same sum, on ωB97X-D3(BJ)'s orbitals in that basis, with their binding energies from PySCF's G₀W₀ (density-fitted, by analytic continuation), and with no level moved. Each estimates a band of the photoelectron spectrum, without spin–orbit coupling, though beyond about 20 eV a real band often breaks up into satellites. Levels that DFT puts deeper than 40 eV only keep DFT's energies, and are marked so. A level's make-up is Löwdin's, in the free atoms' orbitals. Each spin has levels of its own, which only roughly stand for the ion's multiplets.", "dipole_and_polarisability": "ωB97M-V without its VV10 term, in PySCF, with all electrons in x2c-TZVPPall and diffuse functions. The polarisability is the electronic part alone, from the dipole in small static fields."}, "checks_against_measurements": ["On 13 measured peak cross sections of main-group molecules (etchants, CO2 and halides of Si, Ga, Ge and Sn), BEB on Hartree–Fock's levels is off by a mean of 1.54 Å² (20.6%), and it misses the limits that were set beforehand (20% in values, 50% in their differences, and 85% of those with the right sign). Its mean signed error is -9.8%, and its largest is 3.71 Å². Its differences between related molecules are 38% off, and 10 of the 11 that are clearly not zero have the right sign. On those 13, BEB on G₀W₀'s levels is off by 22.7%, and misses the limits too. On 7 more (alcohols, oxides of nitrogen and C2H2), which are too few to judge, the two are off by 12.5% and 20.6%, or 16.1% and 19.5% with a rough value for SiMe4.", "The rates, and the cross sections away from the peak, aren't checked.", "On 240 measured photoelectron bands up to 20 eV, of 50 small closed-shell molecules with no metal (matched in order), G₀W₀ is off by a mean of 0.24 eV (1.6%) and at most 1.0 eV, which passes the limit of 3% that was set beforehand. On 58 measured first bands of closed shells, many with heavy atoms, G₀W₀ is off by a mean of 0.15 eV (1.3%) and at most 0.5 eV, which passes the limit of 3% that was set beforehand. Radicals' aren't checked.", "On 16 measured polarisabilities (of hydrides, halides, three metallocenes and OsO4), ωB97M-V is off by a mean of 0.31 Å³ (3.6%), which passes the limit of 6% that was set beforehand, as do its trends. It had no case like this one, so this counts as unchecked."], "vertical_ionisation_energy_eV": {"ωB97M-V": 8.72, "PBE0-D3(BJ)": 8.84, "r²SCAN-D4": 8.82, "B2GP-PLYP-D3(BJ)": 8.73, "CCSD(T)": 8.72}, "Hartree–Fock_orbitals_[binding_eV,kinetic_eV,electrons]": [[9.8, 18.6, 1, "moved to the ionisation energy"], [10.8, 14.2, 3], [11.1, 15.0, 1], [12.2, 17.8, 3], [12.9, 17.3, 1], [13.0, 19.2, 1], [13.5, 19.4, 1], [15.8, 22.7, 1], [16.8, 26.1, 1], [18.8, 78.3, 3], [19.0, 78.6, 1], [20.8, 68.4, 1], [21.3, 64.5, 1], [25.2, 10.8, 2], [28.9, 12.9, 2], [44.0, 102.4, 2], [716.1, 1013.4, 2]], "BEB_cross_section_Å²": {"10 eV": 0.162, "12 eV": 0.78, "15 eV": 2.72, "20 eV": 5.68, "30 eV": 9.38, "50 eV": 11.9, "70 eV": 12.2, "100 eV": 11.5, "200 eV": 8.74, "500 eV": 4.99, "1000 eV": 2.99}, "its_peak": {"eV": 64, "Å²": 12.2}, "BEB_rate_coefficient_for_Maxwellian_electrons_m³_per_s": {"kT = 2 eV": {"value": 4.6e-16, "with_the_methods'_highest_and_lowest_ionisation_energies": [4.4e-16, 4.6e-16]}, "kT = 3 eV": {"value": 3.5e-15, "with_the_methods'_highest_and_lowest_ionisation_energies": [3.4e-15, 3.5e-15]}, "kT = 5 eV": {"value": 2.1e-14, "with_the_methods'_highest_and_lowest_ionisation_energies": [2e-14, 2.1e-14]}, "kT = 10 eV": {"value": 9.7e-14, "with_the_methods'_highest_and_lowest_ionisation_energies": [9.7e-14, 9.7e-14]}}, "on_G₀W₀'s_levels": {"G₀W₀_levels_[binding_eV,kinetic_eV,electrons,make-up]": [[9.1, 20.8, 1, "29% Si 3p, 26% I 5p"], [10.4, 15.0, 3, "83% I 5p"], [10.7, 15.3, 1, "81% I 5p"], [11.7, 18.6, 3, "79% Br 4p"], [12.1, 18.6, 1, "66% Br 4p"], [12.4, 23.4, 1, "36% Br 4p, 36% I 5p"], [12.8, 23.9, 1, "37% I 5p, 36% Br 4p"], [14.9, 33.1, 1, "32% Br 4p, 24% F 2p"], [15.4, 37.6, 1, "31% F 2p, 24% Br 4p"], [16.4, 74.1, 4, "86% F 2p"], [18.8, 58.9, 2, "63% F 2p"], [21.9, 10.7, 2, "80% I 5s"], [24.9, 13.2, 2, "83% Br 4s"], [37.6, 102.6, 2, "86% F 2s"], [674.4, 1012.9, 2, "100% F 1s", "DFT's"]], "BEB_cross_section_Å²": {"10 eV": 0.0992, "12 eV": 0.887, "15 eV": 3.04, "20 eV": 6.26, "30 eV": 10.3, "50 eV": 13.0, "70 eV": 13.2, "100 eV": 12.5, "200 eV": 9.48, "500 eV": 5.4, "1000 eV": 3.24}, "its_peak": {"eV": 63, "Å²": 13.3}, "BEB_rate_coefficient_for_Maxwellian_electrons_m³_per_s": {"kT = 2 eV": 4.9e-16, "kT = 3 eV": 3.8e-15, "kT = 5 eV": 2.3e-14, "kT = 10 eV": 1.1e-13}, "agreement": "Its first level, at 9.07 eV, is 3% above ωB97M-V's vertical ionisation energy without its spin–orbit shift. Its peak is 9% above that on Hartree–Fock's levels, and its rate at kT = 3 eV is 10% above theirs."}, "in_ωB97M-V": {"dipole_moment_D": 0.85, "mean_polarisability_Å³": 12.7}, "atoms_in_ωB97X-D3(BJ)_Å": "Si 0.000 0.000 0.000; F 1.186 -0.838 -0.666; Br 0.674 2.094 0.135; I -0.444 -0.914 2.189", "run_times": ["ωB97X-D3(BJ) relaxations of a neutral species, with its vibrations, and its single points in four functionals and with spin–orbit coupling, and its ions at that structure, its Hartree–Fock orbitals and its dipole in small fields, in PySCF (4 atoms): 515 s on 4 vCPUs (AMD EPYC).", "ωB97X-D3(BJ) single points of a neutral and its cation, with the neutral's Hartree–Fock orbitals and G0W0 levels, in PySCF (4 atoms): 61 s on 4 vCPUs (AMD EPYC)."]}